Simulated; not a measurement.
{"formula": "AgScSnSe3", "space_group": "Cmcm", "property": "Mössbauer parameters", "of": {"nucleus": "119Sn"}, "method": {"name": "r²SCAN", "program": "dft", "known_error": "In our tests its isomer shifts missed 27 measured ones by 0.12 mm/s on average, and its splittings were typically a quarter off, and too large for tin(II)."}, "notes": ["The parameters are for atoms at rest. Velocities are for the γ ray of 23.87 keV. The splitting has the sign of eQVzz, for the excited level's tabulated quadrupole moment Q of −132 mb (Stone, IAEA, INDC(NDS)-0833, 2021).", "The isomer shift is against CaSnO₃ or SnO₂, from the density at the nucleus by a straight line that is fitted to the measured shifts of 27 sites. How well it ranks similar crystals hasn't been tested.", "Spin–orbit coupling is left out, which can move the gradients at and beside Sn. In our tests it moved some heavy elements' by next to nothing, and Bi's in Bi₂Se₃ by over half.", "Where the asymmetry is near 1, the signs and Vzz's axis say little.", "The remaining notes are on the crystal's structure and ground state.", "r²SCAN puts Cu's and Ag's filled d levels too high, so such a compound's gap is typically 0.6 to 1.1 eV too narrow, and can close."], "caution": "The crystal's structure or ground state is in some doubt; see the notes after the results.", "values": {"sites": {"Sn": {"isomer_shift_mm_per_s": 3.09, "quadrupole_splitting_mm_per_s": 1.06, "Vzz_1e21_V_per_m2": -11.6, "asymmetry": 0.82, "Vzz_axis": "along b"}}}, "structure": {"cell": {"a": 3.925, "b": 14.35, "c": 10.698}, "sites": [["Ag", "4c", 0, 0.3345, 0.25], ["Sc", "4a", 0, 0, 0], ["Sn", "4c", 0, 0.6765, 0.25], ["Se", "4c", 0, 0.0422, 0.25], ["Se", "8f", 0, 0.371, 0.0195]], "relaxed_in": "r²SCAN", "starting_structure": "a calculated one from the Open Quantum Materials Database"}, "ground_state": {"method": "r²SCAN", "program": "dft", "energy_above_hull_meV_per_atom": 50, "magnetic_order": "none"}, "notes_on_the_results": {"notes": ["By Löwdin's projections, Sn's valence shell holds 1.77 s and 1.90 p electrons, of which the p orbital along the axis of Vzz holds 0.75 electrons, and the two across it 0.58 each on average. These counts move charge from anions to cations, so they compare only between sites with like neighbours, and to about 0.03 electron. In our tests an imbalance of under 0.2 electron followed the gradient poorly. In a few test crystals an s electron was worth about +3.6 mm/s of shift, and a p electron −0.4.", "The remaining notes are on the crystal's structure and ground state.", "The crystal's relaxation moved far from the starting structure."]}, "run_times": {"this_property": ["r²SCAN single point with electric field gradients (12 atoms, 144 k-points): 36 s on 4 vCPUs (Intel Xeon).", "r²SCAN single point (12 atoms, 144 k-points): 55 s on 4 vCPUs (Intel Xeon).", "Together these used 6.1 vCPU-minutes."]}}